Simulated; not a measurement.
{"formula": "HfTi8", "space_group": "I4/mmm", "property": "plasma frequency and Fermi velocity", "method": {"name": "r²SCAN", "program": "The DFT code and BoltzTraP2 26.3.1", "known_error": "In our tests on 28 metals, its plasma frequencies missed the measured ones by 13% in the median and were mostly too high, most of all in the magnets Fe and FeSn, at 1.7 and 2.6 times the measured."}, "notes": ["BoltzTraP2 interpolated the bands from 2112 irreducible k-points. The sums over the Fermi surface are at 300 K, without spin–orbit coupling. The plasma frequency is Drude's, unscreened. All electrons are taken to have one mean free path λ, which isn't calculated. Correlations that make electrons heavier are left out."], "values": {"plasma_frequency_eV": 4.48, "rms_fermi_velocity_1e5_m_per_s": 3.0, "resistivity_times_mean_free_path_1e-16_ohm_m2": 7.95, "lowest_plasma_frequency_eV": 4.44, "highest_plasma_frequency_eV": 4.51, "resistivity_times_mean_free_path_along_best_axis_1e-16_ohm_m2": 7.84, "resistivity_times_mean_free_path_along_worst_axis_1e-16_ohm_m2": 8.01}, "structure": {"cell": {"a": 8.832, "c": 4.134}, "sites": [["Hf", "2a", 0, 0, 0], ["Ti", "8h", 0.3289, 0.3289, 0], ["Ti", "8i", 0.3357, 0, 0]], "relaxed_in": "r²SCAN", "starting_structure": "a calculated one from the Alexandria database"}, "ground_state": {"method": "r²SCAN", "program": "dft", "energy_above_hull_meV_per_atom": 104, "magnetic_order": "none"}, "notes_on_the_results": {"notes": ["The plasma frequency is 4.51 eV in the ab plane and 4.44 along c, with a root mean square of 4.48. On their own k-mesh, these sums have 1.53 states per eV and atom at the Fermi level.", "The resistivity times λ is 8.01 × 10⁻¹⁶ Ω m² in the ab plane and 7.84 along c, with a harmonic mean of 7.95."]}, "run_times": {"this_property": ["r²SCAN single point with band energies (9 atoms, 320 k-points, bands at 78 k-points): 19 s on 4 vCPUs (AMD EPYC).", "r²SCAN single point with band energies, 9 runs (9 atoms, 320 k-points): from 9 s (bands at 134 k-points) to 28 s (bands at 1,056 k-points) on 16 vCPUs (AMD EPYC), summing to 2.6 min.", "BoltzTraP2, band interpolation and Boltzmann transport, 5 runs (9 atoms, 13 bands): from 5 s (78 irreducible k-points) to 42 s (2,112 irreducible k-points) on 4 vCPUs (AMD EPYC), summing to 71 s.", "Together these used 48 vCPU-minutes."]}}